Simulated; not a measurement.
{"formula": "CuV3O8", "space_group": "Cm", "property": "relaxed structure and formation energy", "method": {"name": "r²SCAN", "program": "dft", "known_error": "On oxides and halides in our tests, it missed measured formation enthalpies by 0.07 eV per atom and volumes by 1% on average. Its competing phases and elements may have used one too. Put on one zero, their energies agreed within 0.13 meV per atom in nine of ten, but about one magnetic run in fifty ended in another state."}, "notes": ["A learned potential took the relaxation's first steps, and DFT finished it. No distortion of lower symmetry was looked for, except any that an order of spins or orbitals brings, so the crystal may be unstable against one.", "The hull is built from a list of measured and predicted phases of these elements, in the same method. Most of those were relaxed by a learned potential and then loosely by DFT, which in a few left the potential's cell as it was.", "In our tests the cohesive energies of 22 transition metals missed by 0.4 eV per atom on average, and a compound carries its elements' errors in proportion.", "The states at the Fermi level are averaged over about 0.1 eV.", "A label such as V1 counts that element's sites, in the structure's order.", "The formation energy is relative to fcc Cu, bcc V and O₂ molecules.", "r²SCAN binds monovalent Cu in oxides too weakly against divalent Cu and the metal, by about 0.1 eV for each Cu atom in our test against measurement. So it makes Cu₂O unstable against CuO and Cu, though the real one is stable.", "Without a U, r²SCAN can turn an insulating oxide or halide with moments into a metal.", "r²SCAN can give a metal moments that are too large, or that the real one lacks, and can choose the wrong order."], "caution": "Some of these results are doubtful; see the notes after them.", "values": {"formation_energy_eV_per_atom": -2.201, "energy_above_hull_meV_per_atom": 53, "cohesive_energy_eV_per_atom": 5.59, "band_gap_eV": 0.0, "states_at_fermi_level_per_eV_per_atom": 0.36, "unenhanced_sommerfeld_coefficient_mJ_per_K2_per_mol_of_atoms": 0.85, "density_g_per_cm3": 3.86, "volume_Å3_per_atom": 12.33, "magnetic_order": "ferrimagnetic", "kind_of_order_is_decided_in_this_method": false, "net_moment_μB_per_formula_unit": 0.0, "dimensions_of_bonding": 3, "is_polar": true, "nearest_neighbours_Å": {"V–O": 1.61, "Cu–O": 1.9}, "neighbours": {"Cu": "5 O at 1.90 to 2.09 Å [CuO₅ trigonal bipyramid]", "V1": "5 O (1 at 1.61 and 4 at 1.82 to 2.04 Å) [VO₅ square pyramid]", "V2": "4 O (1 at 1.62, 1 at 1.64 and 2 at 1.88 Å, the nearest two 108° apart) [VO₄, with angles of 104, 108 and 131°]", "V3": "6 O (4 at 1.67 to 1.84 and 2 at 2.28 to 2.31 Å) [VO₆ octahedron, uneven bonds, angles 71 to 107°]", "O1 and O2": "1 V at 1.61 to 1.64 Å and 1 Cu at 1.90 to 2.00 Å (V–O–Cu 149 to 172°)", "O3": "2 V at 1.69 and 1.88 Å (165° apart)", "O4": "2 V at 1.62 and 2.28 Å (174° apart)", "O5": "1 V at 1.67 Å and 2 Cu at 2.09 Å", "O6": "3 V (2 at 1.82 and 1 at 2.31 Å, the nearest two 141° apart)", "O7": "2 V at 1.88 Å and 1 Cu at 1.97 Å", "O8": "3 V (2 at 1.84 and 1 at 2.04 Å)"}, "shortest_distances_of_other_pairs_Å": {"V–V": 3.17, "Cu–V": 3.18, "Cu–Cu": 3.42}, "lowest_mixture_of_other_formulas": [{"formula": "V6O13", "space_group": "C2/m", "share_of_atoms": 0.396, "formation_energy_eV_per_atom": -2.591, "structure_is_from": "the Materials Project"}, {"formula": "CuV2O6", "space_group": "P-1", "share_of_atoms": 0.375, "formation_energy_eV_per_atom": -2.122, "structure_is_from": "the Materials Project"}, {"formula": "Cu2V2O7", "space_group": "C2/c", "share_of_atoms": 0.229, "formation_energy_eV_per_atom": -1.888, "structure_is_from": "the Materials Project"}], "energy_above_that_mixture_meV_per_atom": 53}, "structure": {"cell": {"a": 12.062, "b": 3.422, "c": 7.543, "beta": 108.13}, "sites": [["Cu", "2a", 0, 0, 0], ["V", "2a", 0.0827, 0, 0.5011], ["V", "2a", 0.2924, 0, 0.0593], ["V", "2a", 0.3893, 0, 0.6026], ["O", "2a", 0.0568, 0, 0.2787], ["O", "2a", 0.1499, 0, 0.9669], ["O", "2a", 0.2465, 0, 0.5872], ["O", "2a", 0.3238, 0, 0.2843], ["O", "2a", 0.4512, 0, 0.8341], ["O", "2a", 0.575, 0, 0.5771], ["O", "2a", 0.8383, 0, 1.0063], ["O", "2a", 0.9255, 0, 0.5484]], "relaxed_in": "r²SCAN", "before_relaxation": {"source": "a calculated one from the Materials Project", "space_group": "Cm", "cell": {"a": 11.909, "b": 3.752, "c": 6.718, "beta": 106.49}, "sites": [["Cu", "2a", 0, 0, 0], ["V", "2a", 0.0944, 0, 0.571], ["V", "2a", 0.3055, 0, 0.0366], ["V", "2a", 0.3992, 0, 0.6094], ["O", "2a", 0.0708, 0, 0.3193], ["O", "2a", 0.1551, 0, 0.9464], ["O", "2a", 0.2551, 0, 0.6429], ["O", "2a", 0.3411, 0, 0.3018], ["O", "2a", 0.4545, 0, 0.9288], ["O", "2a", 0.5696, 0, 0.6148], ["O", "2a", 0.8347, 0, 0.9998], ["O", "2a", 0.9371, 0, 0.6085]]}}, "notes_on_the_results": {"notes": ["The crystal's relaxation moved far from the starting structure.", "Through its 5 O, Cu shares corners with 2 Cu (Cu–O–Cu 110°) and 6 V. Through its 5 O, V1 shares edges with 2 V, and corners with 1 Cu and 3 V (V–O–V 141 to 165°). Through its 4 O, V2 shares corners with 3 Cu and 3 V (V–O–V 131 to 174°). Through its 6 O, V3 shares edges with 2 V, and corners with 2 Cu and 4 V (V–O–V 136 to 174°).", "Another structure of this formula, one from OQMD in space group C2/m, lies 13 meV per atom below the crystal. That structure has a formation energy of −2.213 eV per atom and 12.1 Å³ per atom, and is listed with 12 atoms in its primitive cell. On its own mesh of k-points, that structure's gap is 0.2 eV in r²SCAN (a full calculation may find another magnetic order, and a gap that differs by about 1 eV).", "The magnetic order is undecided, since the lowest states are too close to rank with confidence."]}, "run_times": {"relaxation_and_ground_state": ["The learned potential PET-OMat, first guess at the structure, which DFT may not use (12 atoms): 15 s on 4 vCPUs (AMD EPYC).", "r²SCAN single point, 2 runs (12 atoms): 12 s (72 k-points, spin-polarised) and 14 s (200 k-points, light settings) on 4 vCPUs (AMD EPYC).", "r²SCAN single point, 24 runs: from 10 s (12 atoms, 200 k-points, spin-polarised, light settings) to 68 s (24 atoms, 384 k-points, spin-polarised) on 16 vCPUs (AMD EPYC), summing to 8.5 min.", "r²SCAN relaxation, 5 runs (12 atoms, 288 k-points): from 20 s (spin-polarised, 2 steps) to 1.9 min (spin-polarised, 19 steps) on 16 vCPUs (AMD EPYC), summing to 5.1 min.", "r²SCAN single point with band energies, 3 runs (12 atoms, 768 k-points, spin-polarised): from 26 s (bands at 15 k-points) to 78 s (bands at 447 k-points) on 16 vCPUs (AMD EPYC), summing to 2.4 min.", "Together these used 4.3 vCPU-hours."]}}